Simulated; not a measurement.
{"title": "HCl breaking the Si–O back bond of (*O)₂SiF₂, on bare α-quartz SiO₂(0001), closed by siloxane bridges (after 2 HF)", "sort": "cleavage of a back bond", "process": "chemical etching, by neutral molecules or atoms in a vacuum, with no ions, light or solvent", "equation": "(*O)₂SiF₂ + HCl(g) → (*O)SiClF₂ + *OH", "notation": "A star marks an atom that is bound to the rest of the solid, a dot a dangling bond, and (g) one molecule or atom in the gas.", "surface": "bare α-quartz SiO₂(0001), closed by siloxane bridges. The surface had already been through (*O)₄Si + HF(g) → (*O)₃SiF + *OH. Then came (*O)₃SiF + HF(g) → (*O)₂SiF₂ + *OH. Each earlier step gave the lowest such product that a search found, whatever its barrier.", "molecules": ["HCl, hydrogen chloride"], "series": [{"series": "A molecule breaks one of a surface atom's bonds (the proton's relay: none; the surface: bare α-quartz SiO₂(0001), closed by siloxane bridges; the site: 1; the bond: to *O (a back bond); the atom's end groups: F₂; the atom's bonds to the solid: 2; the earlier steps: 2 × HF)", "what_changes": "the etchant", "here": "HCl"}, {"series": "A molecule breaks one of a surface atom's bonds (the etchant: HCl; the proton's relay: none; the surface: bare α-quartz SiO₂(0001), closed by siloxane bridges; the site: 1; the atom's end groups at first: none; the kind of bond: one to the solid; the earlier steps' gas: HF)", "what_changes": "the number of earlier steps on that atom", "here": "2, (*O)₂SiF₂, bond to *O (a back bond)"}], "method": {"slab": "The slab was cut from the bulk crystal, with five planes of Si. Its lowest layers are held at the bulk's places, and their cut bonds are capped with OH. Its top was annealed with the learned potential PET-MAD-S 1.6, and r²SCAN+rVV10 then chose among several forms. For this record DFT relaxed all but the 56 held atoms of the slab's 130 (Si₃₅H₁₆O₇₇F₂), in a periodic cell of 12.88 by 12.88 Å at 120° (1.44 nm²) that is 25 Å high. The cell's sides and the held atoms' places were set beforehand, with our DFT code, another plane-wave PAW code.", "dft": "Plane-wave PAW DFT in VASP 6.6.1, with a cutoff of 500 eV, the Γ point alone, Gaussian smearing of 0.01 eV and a dipole correction. Each gas is one molecule in a box, at the same cutoff. The PAW datasets are VASP's Cl_h, F_GW_new, H_GW, O_GW_new and Si, whose projectors are applied in real space on slabs. Structures were converged on r²SCAN+rVV10's own forces, to 0.03 eV/Å unless a doubt says otherwise, by our optimiser, in which a learned potential only chooses the next point. Each energy is then a single point from a fresh start, with its total moment held at a whole number. Where a closed shell on a slab had orbitals that polarise easily, or a narrow gap, a start with opposed moments was tried too, and a triplet if that won, if the gap was narrow or, in r²SCAN+rVV10, if one atom had filled and empty levels close together. A molecule with a small gap was tried at other total moments. Other methods began from r²SCAN+rVV10's moments, and on a slab kept an open shell's total. The lowest state is given, and that search can miss a lower one. The values in HSE06-D3(BJ), rev-vdW-DF2 and RPBE are such single points on r²SCAN+rVV10's structures, and not those methods' own minima or saddles. RPBE has no dispersion term, so can put a state that dispersion binds, as it does a large adsorbed molecule, far too high. Short launches in RPBE start each run, seed its spins, and print the charges of r²SCAN+rVV10's orbitals, which they then hold still. Their energies and forces, of which VASP can warn, aren't used. HSE06's exact exchange is on VASP's coarser grid (PRECFOCK = Fast), which by an estimate puts about 1% of such cases off by 0.02 to 0.05 eV, or over 10% of a small value.", "search": "Paths were searched with the potential PET-MAD (PET-MAD-S 1.6, learned from r²SCAN without spin), with D3(BJ) added. From 2 choices of reacting atoms it relaxed 101 poses with the bonds half made, tried to climb from 7 of them to saddles, and drove the bonds from 10 other starts, and found 16 paths, repeats included. 5 of the lowest paths were then tried in DFT. The record gives one that runs downhill from the gas if there is one, and otherwise the lowest, preferring those without side reactions. Each saddle has a negative curvature in DFT, and was followed down on both sides. A lower path, or another reaction altogether, may exist. Any barrier between the gas and the path's start wasn't searched for in DFT. Beside those counts, a second search from 25 new starts, with another learned potential, offered DFT two further paths. The path that is given came from it. The lowest product was also sought by a second search, from new starts.", "clusters": "A value “on a cluster” is the slab's in HSE06-D3(BJ), plus the named method's less HSE06-D3(BJ)'s on H5ClF2O2Si2, which is cut from each structure around the reacting atoms, with H on its 4 cut bonds. A gas is its own cluster. Those runs are PySCF's, all-electron and scalar-relativistic (X2C), with density fitting and no counterpoise correction. The functionals are in x2c-TZVPPall with added diffuse functions, and the VV10 and rVV10 terms are evaluated on densities that were converged without them. CCSD(T) is on restricted Hartree–Fock orbitals in x2c-TZVPPall, with a frozen core, and without the empty natural orbitals that MP2 and HSE06 hardly fill. MP2 adds those orbitals and the step to x2c-QZVPPall with diffuse functions, without extrapolating. Whatever the cluster leaves out, such as most of a molecule's binding by dispersion, stays the hybrid's. As a test of the cut, the change from r²SCAN+rVV10 to HSE06-D3(BJ) in the barrier differs by 0.03 eV between cluster and slab, or 3% of that value. In six steps of deposition, ωB97M-V's values on a cluster lay a mean 0.07 eV (6%) from its values on the whole slab in our DFT code, mostly binding more, and 0.19 eV (25%) for one adsorption.", "zero_point_terms": "They are harmonic, from the vibrations of 8 atoms at and around the reacting bonds, with all the others held. DFT's are from central differences of 0.03 Å, which soften the turning of an X–H, so that a free H₂'s or HF's reads up to about 200i cm⁻¹. "}, "known_errors": ["Where 17 saddles from the same search were set against experiments, mostly for small molecules on silicon and metals, r²SCAN+rVV10's energy from the gas was off by 0.38 eV on average (70% of their mean size), and too low in 16. Against seven measured activation energies of eliminations from silanes, halodisilanes and germanes in the gas, r²SCAN+rVV10 with zero-point terms was off by 0.18 eV on average (8%), and missed our mark on the changes between like reactions (0.28 eV off, or about 100% of their mean size). On those molecules ωB97M-V (7%) and CCSD(T) (5%) met our marks. The highest step of one atom's removal didn't predict the measured activation energies of eight whole etches of Si and SiO₂, and missed our mark. Three of those, all by halogens or their atoms, had a stage for which no path to a stable product was found, and the other five were off by 0.8 eV on average (about 80%). These checks, and any counts of repeated searches, are from calculations in our DFT code, another code. The quickest 26 of 28 steps that were searched afresh in both codes had the same sort of outcome, though in one a search found only a part of the path. Their r²SCAN+rVV10 barriers and other energies differed by a mean 0.018 eV (under 2%), and by at most 0.05 eV but for two reaction energies (0.13 and 0.28 eV), whose searches probably found different products. The other 2 weren't compared.", "In a random 44 steps with a whole barrier, a harder search from another seed moved that by a mean 0.04 eV (3%), and lowered no highest saddle by over 0.05 eV, but in two it found only a barrier 0.3 or 0.5 eV (5 or 48%) higher. Of eight with a partial or stray path, it lowered one by 1.05 eV (75% of those barriers' mean). Of 11 with no barrier, it gave a saddle in one. ", "Energies are electronic ones, extrapolated to no smearing, with no zero-point, thermal or entropy terms and no spin–orbit coupling. They hold for this slab and coverage, and the slab's size wasn't varied for this case.", "A surface that earlier steps prepared may not be in its lowest form. "], "reacting_bonds": {"mechanism_searched": "The reacting Si atom gains Cl, and the O atom from which it parts gains H.", "site_and_mechanism": "directly", "bonds_to_form": ["Si64–Cl131", "O83–H132"], "bonds_to_break": ["Cl131–H132", "Si64–O83"]}, "outcome": "One saddle was found on the path.", "values": [{"quantity": "barrier", "definition": "The energy of the saddle less that of the path's start.", "eV": {"r²SCAN+rVV10": 1.18, "CCSD(T) on a cluster": 1.53, "HSE06-D3(BJ)": 1.28, "rev-vdW-DF2": 1.12, "RPBE": 1.4, "ωB97M-V on a cluster": 1.39}, "agreement": "The slab's 3 methods with dispersion span 0.16 eV, or 14% of r²SCAN+rVV10's value.", "zero_point_term_to_add_eV": {"r²SCAN+rVV10": -0.04}}, {"quantity": "saddle's energy from the gas", "definition": "The energy of the saddle less that of the reactants apart. It's negative where the saddle lies below the gas's level.", "eV": {"r²SCAN+rVV10": 0.95, "CCSD(T) on a cluster": 1.3, "HSE06-D3(BJ)": 1.04, "rev-vdW-DF2": 0.91, "RPBE": 1.47, "ωB97M-V on a cluster": 1.15}, "agreement": "The slab's 3 methods with dispersion agree on the sign, and span 0.13 eV, or 14% of r²SCAN+rVV10's value. RPBE, without dispersion, has the same sign as r²SCAN+rVV10.", "zero_point_term_to_add_eV": {"r²SCAN+rVV10": 0.0}}, {"quantity": "reverse barrier", "definition": "The energy of the saddle less that of the path's end.", "eV": {"r²SCAN+rVV10": 0.79, "CCSD(T) on a cluster": 0.96, "HSE06-D3(BJ)": 0.81, "rev-vdW-DF2": 0.74, "RPBE": 1.0, "ωB97M-V on a cluster": 0.89}, "agreement": "The slab's 3 methods with dispersion span 0.07 eV, or 9% of r²SCAN+rVV10's value.", "zero_point_term_to_add_eV": {"r²SCAN+rVV10": -0.12}}, {"quantity": "largest rise", "definition": "Each method's own largest rise from one state to a later one, between the reactants and the products, among the states that it calculated. In r²SCAN+rVV10 it's from the path's start to the saddle.", "eV": {"r²SCAN+rVV10": 1.18, "CCSD(T) on a cluster": 1.53, "HSE06-D3(BJ)": 1.28, "rev-vdW-DF2": 1.12, "RPBE": 1.47, "ωB97M-V on a cluster": 1.39}, "agreement": "The slab's 3 methods with dispersion span 0.16 eV, or 14% of r²SCAN+rVV10's value.", "zero_point_term_to_add_eV": {"r²SCAN+rVV10": -0.04}}, {"quantity": "adsorption energy", "definition": "The energy of the path's start less that of the reactants apart. It's negative where the gas binds, before it reacts. Only places near the reacting sites were searched.", "eV": {"r²SCAN+rVV10": -0.24, "CCSD(T) on a cluster": -0.23, "HSE06-D3(BJ)": -0.24, "rev-vdW-DF2": -0.21, "RPBE": 0.07, "ωB97M-V on a cluster": -0.24}, "agreement": "The slab's 3 methods with dispersion agree on the sign, and span 0.03 eV, or 12% of r²SCAN+rVV10's value. RPBE, without dispersion, has the opposite sign to r²SCAN+rVV10.", "zero_point_term_to_add_eV": {"r²SCAN+rVV10": 0.04}}, {"quantity": "reaction energy", "definition": "The energy of the path's end less that of the reactants apart. It's negative where the step releases energy. The product is the minimum in which this path ends, and may not be the lowest.", "eV": {"r²SCAN+rVV10": 0.16, "CCSD(T) on a cluster": 0.34, "HSE06-D3(BJ)": 0.23, "rev-vdW-DF2": 0.17, "RPBE": 0.47, "ωB97M-V on a cluster": 0.26}, "agreement": "The slab's 3 methods with dispersion agree on the sign, and span 0.07 eV, or 44% of r²SCAN+rVV10's value. RPBE, without dispersion, has the same sign as r²SCAN+rVV10.", "zero_point_term_to_add_eV": {"r²SCAN+rVV10": 0.12}}, {"quantity": "reaction energy to the lowest product found", "definition": "The same equation's energy, to the lowest product of a separate search over sites and conformers, which a learned potential proposed and DFT relaxed. No path to that product was calculated. This case's series take this value. Its route or site: directly. In it Si64 is bonded to F127, F129, O83 and Cl131; O120 is bonded to H132 and Si85; Cl131 is bonded to Si64; H132 is bonded to O120.", "eV": {"r²SCAN+rVV10": -0.08, "HSE06-D3(BJ)": -0.06, "rev-vdW-DF2": -0.09, "RPBE": 0.09}, "agreement": "The slab's 3 methods with dispersion agree on the sign, and span 0.03 eV. RPBE, without dispersion, has the opposite sign to r²SCAN+rVV10."}], "rate_constants": {"about": "log₁₀ of rates in s⁻¹ over one saddle at one site, by harmonic transition-state theory. Each takes its method's energies, and r²SCAN+rVV10's quantum vibrations of the atoms that the zero-point terms cover, with those under 50 cm⁻¹ raised to that. The spread is that of the methods with dispersion. It isn't the whole error, since tunnelling, other paths, anharmonic motion and the other atoms' entropy are left out. None is given where a barrier is too low for the theory, or from a molecule that the method binds by under 3kT. They haven't been checked against measurements, and aren't rates of growth or etching.", "tables": [{"of": "From the gas over the saddle. It's for a free site and an ideal gas at 1 Torr, and holds while adsorbed molecules mostly desorb again. None is given where they would mostly fill the site.", "rates": [{"celsius": 25, "log10_per_second": {"r²SCAN+rVV10": -13.6, "CCSD(T) on a cluster": -19.5, "HSE06-D3(BJ)": -15.1, "rev-vdW-DF2": -12.9, "RPBE": -22.4, "ωB97M-V on a cluster": -17.0}, "spread_in_decades": 6.6}, {"celsius": 250, "log10_per_second": {"r²SCAN+rVV10": -6.9, "CCSD(T) on a cluster": -10.2, "HSE06-D3(BJ)": -7.7, "rev-vdW-DF2": -6.5, "RPBE": -11.9, "ωB97M-V on a cluster": -8.8}, "spread_in_decades": 3.7}, {"celsius": 600, "log10_per_second": {"r²SCAN+rVV10": -3.1, "CCSD(T) on a cluster": -5.1, "HSE06-D3(BJ)": -3.7, "rev-vdW-DF2": -2.9, "RPBE": -6.1, "ωB97M-V on a cluster": -4.3}, "spread_in_decades": 2.2}]}, {"of": "From the path's start over the saddle. The molecule can desorb instead, so this doesn't rank gases by how readily they react.", "rates": [{"celsius": 25, "log10_per_second": {"r²SCAN+rVV10": -8.0, "CCSD(T) on a cluster": -13.7, "HSE06-D3(BJ)": -9.6, "rev-vdW-DF2": -6.9, "RPBE": null, "ωB97M-V on a cluster": -11.4}, "spread_in_decades": 6.8}, {"celsius": 250, "log10_per_second": {"r²SCAN+rVV10": 0.2, "CCSD(T) on a cluster": -3.1, "HSE06-D3(BJ)": -0.8, "rev-vdW-DF2": 0.8, "RPBE": null, "ωB97M-V on a cluster": -1.8}, "spread_in_decades": 3.9}]}, {"of": "Backwards from the path's end over the saddle.", "rates": [{"celsius": 25, "log10_per_second": {"r²SCAN+rVV10": 0.8, "CCSD(T) on a cluster": -2.1, "HSE06-D3(BJ)": 0.5, "rev-vdW-DF2": 1.6, "RPBE": -2.8, "ωB97M-V on a cluster": -0.9}, "spread_in_decades": 3.7}, {"celsius": 250, "log10_per_second": {"r²SCAN+rVV10": 5.6, "CCSD(T) on a cluster": 4.0, "HSE06-D3(BJ)": 5.4, "rev-vdW-DF2": 6.1, "RPBE": 3.5, "ωB97M-V on a cluster": 4.7}, "spread_in_decades": 2.1}, {"celsius": 600, "log10_per_second": {"r²SCAN+rVV10": 8.2, "CCSD(T) on a cluster": 7.2, "HSE06-D3(BJ)": 8.1, "rev-vdW-DF2": 8.4, "RPBE": 6.9, "ωB97M-V on a cluster": 7.6}, "spread_in_decades": 1.2}]}]}, "states": {"about": "All of these are r²SCAN+rVV10's, unless a key names another method. An atom's number is its place in the cell, and a bonded neighbour is any atom within about 1.3 times the sum of the covalent radii, which at a saddle can be a mere contact. Energies count from the surface before the step, with any arriving gas far away. An imaginary wavenumber is from DFT's curvature along a direction that the optimiser's model gave, so its size is roughly a lower limit. Stiff vibrations are the harmonic ones above 1300 cm⁻¹, of the atoms around the reacting bonds alone. A slab's gap and edges are those of the whole thin slab at its k-points, surface states and underside included, so they aren't the material's own. Where a molecule has no bound empty level, its LUMO is a state of its box. The dipole is the whole cell's, and is positive where its positive end is on top. Bader's charges are from VASP's smooth valence density, in basins that critic2 found, and in tests lay up to 0.23 e from those of our DFT code (about 6% of Si's, and 10% of H's). ", "in_order": [{"state": "the surface before the step", "is": "a minimum", "lengths_Å": {"Si64–O83": 1.61}, "bonded_neighbours_Å": {"Si64": "F129 1.56, F127 1.57, O83 1.61, O120 1.61", "O83": "Si64 1.61, Si90 1.61"}, "bader_charges_e": {"Si64": 3.27, "O83": -1.61}, "gap_eV": {"r²SCAN+rVV10": 6.34, "HSE06-D3(BJ)": 7.52}, "band_edges_from_the_vacuum_eV": {"r²SCAN+rVV10": {"highest_filled": -8.85, "lowest_empty": -2.51}, "HSE06-D3(BJ)": {"highest_filled": -9.76, "lowest_empty": -2.25}}, "dipole_e_Å": -0.56, "angles_deg": {"Si64–O83–Si90": 128}}, {"state": "the arriving gas", "is": "a molecule of HCl", "lengths_Å": {"Cl131–H132": 1.28}, "stiff_vibrations_per_cm": [2979], "bonded_neighbours_Å": {"Cl131": "H132 1.28", "H132": "Cl131 1.28"}, "bader_charges_e": {"Cl131": -0.3, "H132": 0.3}, "homo_lumo_gap_eV": {"r²SCAN+rVV10": 7.79, "HSE06-D3(BJ)": 8.3}}, {"state": "the path's start", "is": "a minimum", "energy_eV": -0.24, "lengths_Å": {"Si64–Cl131": 3.94, "O83–H132": 2.74, "Cl131–H132": 1.28, "Si64–O83": 1.61}, "stiff_vibrations_per_cm": [2888], "bonded_neighbours_Å": {"Si64": "F129 1.56, F127 1.57, O83 1.61, O120 1.62", "O83": "Si90 1.61, Si64 1.61", "Cl131": "H132 1.28", "H132": "Cl131 1.28"}, "bader_charges_e": {"Si64": 3.28, "O83": -1.62, "Cl131": -0.33, "H132": 0.33, "sum over the atoms from the gas": 0.0}, "gap_eV": {"r²SCAN+rVV10": 5.57, "HSE06-D3(BJ)": 6.54}, "dipole_e_Å": -0.77}, {"state": "the saddle", "is": "a saddle", "energy_eV": 0.95, "lengths_Å": {"Si64–Cl131": 2.43, "O83–H132": 1.19, "Cl131–H132": 1.57, "Si64–O83": 1.77}, "angles_deg": {"H132–Cl131–Si64": 60, "O83–Si64–Cl131": 73, "Cl131–H132–O83": 136, "Si64–O83–H132": 91}, "imaginary_wavenumber_per_cm": 592, "stiff_vibrations_per_cm": [1591], "bonded_neighbours_Å": {"Si64": "F127 1.59, F129 1.59, O120 1.67, O83 1.77, Cl131 2.43", "O83": "H132 1.19, Si90 1.64, Si64 1.77", "Cl131": "H132 1.57, Si64 2.43", "H132": "O83 1.19, Cl131 1.57"}, "bader_charges_e": {"Si64": 3.23, "O83": -1.55, "Cl131": -0.6, "H132": 0.57, "sum over the atoms from the gas": -0.03}, "gap_eV": {"r²SCAN+rVV10": 5.53, "HSE06-D3(BJ)": 6.5}, "dipole_e_Å": -0.85}, {"state": "the path's end", "is": "a minimum", "energy_eV": 0.16, "lengths_Å": {"Si64–Cl131": 2.0, "O83–H132": 0.97, "Cl131–H132": 3.55, "Si64–O83": 3.06}, "stiff_vibrations_per_cm": [3757], "bonded_neighbours_Å": {"Si64": "F127 1.56, F129 1.58, O120 1.63, Cl131 2.00", "O83": "H132 0.97, Si90 1.62", "Cl131": "Si64 2.00", "H132": "O83 0.97"}, "bader_charges_e": {"Si64": 3.2, "O83": -1.47, "Cl131": -0.73, "H132": 0.69, "sum over the atoms from the gas": -0.05}, "gap_eV": {"r²SCAN+rVV10": 6.18, "HSE06-D3(BJ)": 7.32}, "dipole_e_Å": -0.4}]}, "structures": {"about": "Positions in Å of the reacting groups and the atoms that hold them, with the vacuum along +z. The minima and saddles are r²SCAN+rVV10's. The slab is periodic in its plane, so two bonded atoms may be printed a cell apart.", "the path's start": "Si64 -1.52 2.82 15.18; O83 -2.71 3.62 14.45; Si90 -3.84 3.03 13.46; O120 -0.80 1.94 14.04; F127 -2.12 1.82 16.23; F129 -0.56 3.76 15.98; Cl131 -3.19 6.01 16.79; H132 -2.76 6.11 15.58", "the saddle": "Si64 -1.24 3.07 15.21; O83 -2.70 3.65 14.42; Si90 -3.84 3.01 13.44; O120 -0.87 2.04 13.94; F127 -1.91 2.08 16.26; F129 0.21 3.35 15.81; Cl131 -1.95 5.05 16.43; H132 -2.80 4.53 15.22", "the path's end": "Si64 -1.10 1.77 15.74; O83 -2.75 3.83 14.18; Si90 -3.92 3.09 13.33; O120 -0.80 1.88 14.14; F127 -2.61 1.47 16.01; F129 -0.27 0.55 16.29; Cl131 -0.56 3.41 16.75; H132 -2.94 4.73 14.47"}, "notes_on_the_results": {"doubts": ["Its highest filled level lies at its back."]}, "run_times": ["search for the lowest product with the learned potential PET-MAD and D3(BJ), 3 runs (128 to 132 atoms): 300 to 710 s each on 16 vCPUs (AMD EPYC, Intel Xeon).", "relaxations with the learned potential PET-MAD and D3(BJ), 2 runs (128 to 130 atoms): 49 to 226 s each on 8 vCPUs (AMD EPYC, Intel Xeon).", "search for the step's paths with the learned potential PET-MAD and D3(BJ) (132 atoms): 1,468 s on 16 vCPUs (AMD EPYC).", "starts for a second search with the learned potential PET-MAD and D3(BJ) (132 atoms): 446 s on 8 vCPUs (AMD EPYC).", "searches for saddles and their ends with a learned potential, and not DFT (132 atoms): 12 s on one shared H100.", "single points on a second search's paths with the learned potential PET-MAD and D3(BJ) (132 atoms): 111 s on 4 vCPUs (AMD EPYC).", "first guesses at the step's saddles with the learned potential PET-MAD and D3(BJ) (132 atoms): 406 s on 16 vCPUs (AMD EPYC).", "relaxations with a learned potential, and not DFT (132 atoms): 31 s on one shared H100.", "checks of the proposed structures with the learned potential PET-MAD and D3(BJ) (132 atoms): 21 s on 8 vCPUs (AMD EPYC).", "single points of a molecule or a capped cluster in HSE06-D3(BJ), ωB97M-V, r²SCAN+rVV10, in a triple-zeta basis, in PySCF, 5 runs (2 to 12 atoms): 6 to 109 s each on 8 vCPUs (AMD EPYC).", "CCSD(T) of a molecule or a capped cluster in a triple-zeta basis, with MP2 in a quadruple-zeta one, in PySCF, 2 runs (2 to 10 atoms): 8 to 146 s each on 8 vCPUs (AMD EPYC).", "CCSD(T) of a molecule or a capped cluster in a triple-zeta basis, with MP2 in a quadruple-zeta one, in PySCF, 3 runs (12 atoms): 147 to 216 s each on 16 vCPUs (AMD EPYC)."]}